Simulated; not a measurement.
{"formula": "Ca2VN3", "space_group": "Cmc2_1", "property": "relaxed structure and formation energy", "method": {"name": "r²SCAN", "program": "dft", "known_error": "On compounds other than oxides and halides in our tests, it missed measured formation enthalpies by 0.06 eV per atom and volumes by 1.6% on average. Its competing phases and elements may have used any of our builds. Put on one zero, their energies agreed within 0.13 meV per atom in nine of ten, but about one magnetic run in fifty ended in another state."}, "notes": ["A learned potential took the relaxation's first steps, and DFT finished it. No distortion of lower symmetry was looked for, except any that an order of spins or orbitals brings, so the crystal may be unstable against one.", "The hull is built from a list of measured and predicted phases of these elements, in the same method. Most of those were relaxed by a learned potential and then loosely by DFT, which in a few left the potential's cell as it was.", "In our tests the cohesive energies of 22 transition metals missed by 0.4 eV per atom on average, and a compound carries its elements' errors in proportion.", "A label such as N1 counts that element's sites, in the structure's order.", "The formation energy is relative to fcc Ca, bcc V and N₂ molecules.", "The gap in r²SCAN is typically 20 to 30% too narrow, by our tests."], "values": {"formation_energy_eV_per_atom": -1.364, "energy_above_hull_meV_per_atom": 50, "cohesive_energy_eV_per_atom": 5.23, "band_gap_eV": 2.11, "gap_is_direct": false, "least_direct_gap_eV": 2.22, "density_g_per_cm3": 3.19, "volume_Å3_per_atom": 15.04, "magnetic_order": "none", "dimensions_of_bonding": 3, "is_polar": true, "nearest_neighbours_Å": {"V–N": 1.79, "Ca–N": 2.33}, "neighbours": {"Ca": "5 N at 2.33 to 2.69 Å [distorted CaN₅ trigonal bipyramid]", "V": "4 N (2 at 1.79, 1 at 1.81 and 1 at 1.86 Å), 2 Ca at 3.15 Å and 2 V at 3.27 Å [VN₄ tetrahedron, angles 104 to 114°]", "N1": "2 V at 1.81 and 1.86 Å (126° apart) and 2 Ca at 2.33 Å", "N2": "1 V at 1.79 Å and 4 Ca (2 at 2.39, 1 at 2.48 and 1 at 2.69 Å)"}, "shortest_distances_of_other_pairs_Å": {"Ca–Ca": 3.38}, "lowest_mixture_of_other_formulas": [{"formula": "Ca7V3N9", "space_group": "P2_1/m", "share_of_atoms": 0.905, "formation_energy_eV_per_atom": -1.331, "structure_is_from": "the Materials Project"}, {"formula": "N2", "space_group": "Pa-3", "share_of_atoms": 0.048, "formation_energy_eV_per_atom": -0.016, "structure_is_from": "the Materials Project"}, {"formula": "VN", "space_group": "P-6m2", "share_of_atoms": 0.048, "formation_energy_eV_per_atom": -1.355, "structure_is_from": "the Materials Project"}], "energy_above_that_mixture_meV_per_atom": -94}, "measured": ["Measured on Ca2VN3 (C2/c): volume 14.09 Å³/atom (293 K, diffraction)."], "structure": {"cell": {"a": 10.998, "b": 6.389, "c": 5.137}, "sites": [["Ca", "8b", 0.1598, 0.1748, 0], ["V", "4a", 0, 0.342, 0.4656], ["N", "4a", 0, 0.3947, 0.1184], ["N", "8b", 0.1363, 0.1962, 0.5207]], "relaxed_in": "r²SCAN", "before_relaxation": {"source": "a guess, made by putting other elements into another crystal's structure, and relaxing or resizing it with learned potentials", "space_group": "Cmc2_1", "cell": {"a": 11.044, "b": 6.365, "c": 5.198}, "sites": [["Ca", "8b", 0.1601, 0.1757, 0], ["V", "4a", 0, 0.341, 0.4662], ["N", "4a", 0, 0.3952, 0.1217], ["N", "8b", 0.1365, 0.1953, 0.5216]]}}, "notes_on_the_results": {"notes": ["Through its 5 N, Ca shares edges with 4 Ca and 1 V, and corners with 5 Ca (Ca–N–Ca 98 to 167°) and 4 V. Through its 4 N, V shares edges with 2 Ca, and corners with 8 Ca and 2 V (V–N–V 126°).", "The crystal lies 50 meV per atom above another structure of this formula, a measured one (COD 8100807) in space group C2/c. That structure has a formation energy of −1.414 eV per atom and 14.0 Å³ per atom, and is listed with 24 atoms in its primitive cell. On its own mesh of k-points, that structure's gap is 2.0 eV in r²SCAN.", "The relaxed crystal is itself among the listed phases, one built by analogy with a form of Mg₂VN₃.", "No moments survive from a start with parallel spins.", "The band gap is indirect, from a point near k = (0, 0.55, 0) to the zone-boundary point k = (1, 0, 0). The least direct gap lies at a point near k = (1, 0.25, 0). Here k is in the reciprocal axes of the conventional cell."]}, "run_times": {"relaxation_and_ground_state": ["The learned potential PET-OMat, first guess at the structure, which DFT may not use (12 atoms): 13 s on 4 vCPUs (Intel Xeon).", "r²SCAN single point, 2 runs (12 atoms): 11 s (216 k-points) and 15 s (75 k-points, spin-polarised) on 4 vCPUs.", "r²SCAN relaxation (12 atoms, 75 k-points, 6 steps): 15 s on 4 vCPUs (Intel Xeon).", "r²SCAN single point with band energies, 2 runs (12 atoms, 75 k-points): 11 s (bands at 18 k-points) and 18 s (bands at 71 k-points) on 4 vCPUs (Intel Xeon).", "Together these used 5.5 vCPU-minutes."]}}